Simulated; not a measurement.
{"formula": "BaYCo2O5", "space_group": "P1", "property": "band gap and magnetic moments under pressure", "method": {"name": "r²SCAN+U (U = 2.3 eV on Co), from cells of slightly less and more volume with the shape and atoms relaxed, at 0 K", "program": "dft", "known_error": "In our tests of r²SCAN on nine mostly stiff crystals without moments, the gap's dE/d ln V was on average 1.0 eV from the measured one and its dE/dP 7 meV per GPa, though a soft crystal's error per GPa can be many times that, and those tests say nothing of a magnet's slopes."}, "notes": ["The remaining notes are on the crystal's structure and ground state.", "In our tests on oxides, the gap in r²SCAN with a U missed measured ones by 0.5 eV on average, and was about as often too wide as too narrow.", "r²SCAN+U can choose the wrong magnetic order, or give one to a crystal that really has none.", "With a U, an order of the d orbitals can distort a crystal far more than it really does."], "caution": "Some of these results are doubtful; see the notes after them.", "values": {"gap_slope_with_pressure_meV_per_GPa": null, "gap_slope_with_log_volume_eV": null, "least_direct_gap_slope_with_log_volume_eV": 2.35, "log_moment_slope_with_log_volume": 0.29, "hydrostatic_bulk_modulus_GPa": 135}, "structure": {"cell": {"a": 7.525, "b": 7.714, "c": 7.892, "alpha": 90.01, "beta": 90.01, "gamma": 90}, "sites": [["Ba", "1a", 0, 0, 0], ["Ba", "1a", 0.002, 0.5045, 0.9972], ["Ba", "1a", 0.0092, 0.0002, 0.5148], ["Ba", "1a", 0.012, 0.5031, 0.5152], ["Y", "1a", 0.5133, 0.0016, 0.5003], ["Y", "1a", 0.5134, 0.5016, 0.5007], ["Y", "1a", 0.5133, 0.5037, 0.0088], ["Y", "1a", 0.5137, 0.002, 0.0113], ["Co", "1a", 0.2588, 0.2522, 0.2541], ["Co", "1a", 0.26, 0.752, 0.2547], ["Co", "1a", 0.2772, 0.2517, 0.7568], ["Co", "1a", 0.2788, 0.7541, 0.7571], ["Co", "1a", 0.739, 0.2514, 0.7566], ["Co", "1a", 0.7471, 0.7498, 0.2582], ["Co", "1a", 0.7478, 0.752, 0.7532], ["Co", "1a", 0.7571, 0.2526, 0.2628], ["O", "1a", 0.0185, 0.7521, 0.7557], ["O", "1a", 0.0204, 0.2529, 0.252], ["O", "1a", 0.0197, 0.2526, 0.7532], ["O", "1a", 0.0216, 0.7535, 0.2539], ["O", "1a", 0.3248, 0.2521, 0.4961], ["O", "1a", 0.3265, 0.252, 0.0132], ["O", "1a", 0.3274, 0.0016, 0.2554], ["O", "1a", 0.3265, 0.5026, 0.2549], ["O", "1a", 0.3277, 0.7516, 0.5014], ["O", "1a", 0.3306, 0.4883, 0.7547], ["O", "1a", 0.3311, 0.7523, 0.0091], ["O", "1a", 0.3317, 0.0156, 0.7545], ["O", "1a", 0.6934, 0.4973, 0.2528], ["O", "1a", 0.6954, 0.0079, 0.2527], ["O", "1a", 0.6994, 0.0116, 0.7528], ["O", "1a", 0.6993, 0.4936, 0.752], ["O", "1a", 0.7011, 0.7525, 0.5052], ["O", "1a", 0.7051, 0.2527, 0.9902], ["O", "1a", 0.7058, 0.2522, 0.5151], ["O", "1a", 0.7062, 0.7527, 0.0035]], "relaxed_in": "r²SCAN+U (U = 2.3 eV on Co)", "starting_structure": "a measured one from the Crystallography Open Database"}, "ground_state": {"method": "r²SCAN+U", "program": "dft", "energy_above_hull_meV_per_atom": 31, "band_gap_eV": 0.43, "magnetic_order": "ferrimagnetic"}, "notes_on_the_results": {"notes": ["With 2% less and more volume (steps of 0.02 in ln V), and the shape and atoms relaxed, in the same magnetic order, the pressure changes by +2.83 and −2.58 GPa, which is a bulk modulus of 135 GPa. Each 1% of volume changes a by 0.52%, b by 0.22% and c by 0.26%, and the angles too.", "The r²SCAN+U gap changes by −10 meV when squeezed and by +24 meV when stretched. Those make no single slope. The squeezed side alone gives a dE/d ln V of 0.49 eV and the stretched side 1.20, and neither counts as a result.", "The least direct gap changes by −44 meV when squeezed and by +50 meV when stretched, so its dE/d ln V is 2.35 eV and its dE/dP is −17.4 meV per GPa.", "The integral of the spin density's size, which is 0.66 μB per atom, changes by −0.60% when squeezed and by +0.54% when stretched, so d ln m/d ln V is 0.29. The net moment doesn't change.", "Its elastic constants didn't settle whether the structure is mechanically stable, and these results are for it with its symmetry kept.", "The remaining notes are on the crystal's structure and ground state.", "The crystal's structure is within 0.1 Å of space group Pm.", "The crystal's relaxation began in space group Pmma with 18 atoms in the primitive cell, and didn't keep that symmetry.", "Against the structure on which the magnetic orders were first compared, the lowest one's relaxation strains the crystal by up to 1.2% and shifts atoms by up to 0.15 Å."]}, "run_times": {"this_property": ["r²SCAN+U relaxation in a fixed cell, 9 runs (36 atoms, 90 k-points, spin-polarised): from 11 min (5 steps) to 40 min (11 steps) on 16 vCPUs (AMD EPYC), summing to 3.1 h.", "r²SCAN+U single point with band energies, 3 runs (36 atoms, 90 k-points, bands at 49 k-points, spin-polarised): 4.3 to 5.2 min each on 16 vCPUs (AMD EPYC), summing to 14 min.", "Together these used 54 vCPU-hours."]}}